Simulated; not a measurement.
{"step": "NiCp(NO)* → Ni(NO)* + (Cp)*", "covered_by": "I*, 5 in the cell, or 4.8 a nm²", "abbreviations": {"Cp": "cyclopentadienyl, C5H5"}, "face": "δ-Ni₂Si(100)", "about": "Part of a network of reactions for the thermal atomic layer deposition of Ni2Si on itself. The slab was cut from the crystal at rev-vdW-DF2's lattice (a = 5.016, b = 3.715, c = 7.040 Å), and is 6.9 Å thick, with its lowest 44% of atoms held and Ni outermost. In rev-vdW-DF2 it had the lowest surface energy, by only 1 to 3%, of 57 endings of 9 low-index faces that aren't polar, each in its smallest cell, at chemical potentials midway between those of the film's equilibria with its two neighbouring solids. In rev-vdW-DF2's tests of this slab with Cl, CO and an adatom, a finer k-mesh than the energies' moved an energy of adsorption by up to 0.007 eV (0.5%), a wider cell (where the site was the same) by 0.009 eV (0.7%), and more held layers by 0.07 eV (5.0%), where the percentages are of those energies' mean size. The film is taken to be this form of the crystal, though it may grow in another, or be amorphous.", "method": "Plane-wave PAW DFT in our DFT code. rev-vdW-DF2 made the structures and vibrations, from starts that learned potentials proposed, and r²SCAN+rVV10, optB88-vdW and RPBE are single points on those structures. optB88-vdW is close kin to rev-vdW-DF2, so their agreement shows little. RPBE has no dispersion, so it binds large fragments too weakly, to the slab and to each other. A star marks what is adsorbed. Energies are electronic, with no zero-point energy unless they say so. PET-MAD ran with D3 dispersion. The slab is Ni48Si24, with its lowest 32 atoms held, in a cell of 1.05 nm² by 25 Å, with a dipole correction. Its k-mesh is 2×2 shifted for structures and 3×3 for energies, which are extrapolated from a Gaussian smearing of 0.2 eV. Each energy had a search for lower electronic states. rev-vdW-DF2's also tested for a magnet, and the other methods have spin only where it found one. In a bond or a structure the slab's atoms are marked (s) and the layer's (l), and z is from the slab's highest atom under the layer alone. Atoms count as bonded within 1.22 times the sum of their covalent radii plus 0.1 Å, and hollows of different stacking aren't told apart. Wavenumbers are with the slab held still, so by the reduced mass the stretch of a bond to one of its atoms is too low, by up to about half where that atom is much the lighter. The layer is held still too, so the stretch of a heavy atom's bond to one of its light atoms can be several times too low. The layer's copies are spectators, and whatever the equation names is added to them. Every structure has that same count, which stay whole on the slab but are arranged anew, and its energy is taken against the layer alone, as its own search arranged it, which needn't be the lowest way. What is added can squeeze the spectators into the rest of a small cell, which can cost more than on a wide face at this coverage. Only a metal atom that is added, bare or in a complex, may bond to spectators, and not if one of its ligands is their like. Any other bond to one counts as another species, and so as another step. Whether such a layer would form, or last at a process's temperature, isn't tested here. Each reactant and product is at its lowest found, in a cell of its own with the whole layer. But NiCp(NO)* was sought by landing the free molecule, so a lower form may lie behind a barrier. A path may pass through such a form, and the values still count from the given one.", "the_layer_alone_in_rev-vdW-DF2": {"copies_by_their_bonds": {"I to 2 Ni": 3, "I to 1 Ni and 1 Si": 2}}, "search": "The learned potential PET-MAD began 32 scans, tried tops in 64 further arrangements of the spectators, and refined the lowest. A further search put DFT's top on the clean face among the spectators. DFT tried only the lowest few paths, and a lower one may exist. Moves between sites, of the spectators too, are taken to be faster than the step.", "known_errors": ["Against 15 barriers of small molecules on Ru, Rh, Ir and NiAl, derived from measurements (three are those of functionals that match molecular beams, one of them RPBE), the mean absolute error was 0.41 eV (46% of the mean size) in rev-vdW-DF2, 0.50 (55%) in r²SCAN+rVV10, 0.35 (39%) in optB88-vdW and 0.16 (18%) in RPBE. On average rev-vdW-DF2 put the 7 from the gas 0.56 eV (77%) too low, the 5 splittings on the surface 0.29 eV (31%) too low and the 3 recombinations 0.28 eV (22%) too high. In rev-vdW-DF2, 29 differences between them of over 0.2 eV (0.87 on average) were 58% off, and 86% had the right sign. So rev-vdW-DF2 missed our pass mark (0.2 eV and 25%, with differences under 50% off and 85% right in sign). RPBE met it. Trends between faces are barely tested. No measured case had a halogen, a precursor or a large ligand, or was on Mo or a silicide.", "In all 26 whole reactions that were checked against tabulated enthalpies (of metal halides, carbonyls and RuO₄), all four methods put the way from the gaseous precursor to the film too far uphill, by a mean 1.6 to 1.9 eV a molecule (47% to 57% of the mean size). Their spread doesn't show this error, and how it's shared among the steps is unknown.", "That check is of clean faces. Among spectators only two values were checked, water's binding among O on Ru and CO's barrier to burning among O on Rh (with 0.44 of a layer, against the measured 0.5), and the mean absolute error was 0.18 eV (20% of the mean size) in rev-vdW-DF2, 0.33 (37%) in r²SCAN+rVV10, 0.18 (21%) in optB88-vdW and 0.27 (30%) in RPBE. These are too few for a pass.", "A lower arrangement may exist. A fragment that is no step's reactant has seldom had such a start.", "Of 161 random states and tops on covered faces, a search twice as long from another seed found one lower by over 0.1 eV for 29 (18%), by 1.12 eV at most, and only a higher one for 25. It found one for 1 of the 2 that had none.", "In 14 random cases with no spin in the narrower cells, VASP's r²SCAN+rVV10 gave the saddles' heights over their two ends within 0.008 eV of this program's on average (1.0% of their mean size), and 0.04 eV at worst."], "outcome": "The top is a saddle that was converged on DFT's forces, with a negative curvature along its mode. DFT relaxations from its two sides gave the structures before and after it. Those could stop at 0.05 eV/Å, so either may be a shelf and no true minimum.", "top_above_the_reactants_eV": {"covered": {"rev-vdW-DF2": 0.9, "r²SCAN+rVV10": 1.0, "optB88-vdW": 0.83, "RPBE": 0.97, "range": "0.17 eV, 18% of their mean size (0.17 eV without RPBE)"}, "clean": {"rev-vdW-DF2": 1.08, "r²SCAN+rVV10": 1.2, "optB88-vdW": 1.05, "RPBE": 1.0}}, "top_above_the_free_molecule_eV": {"covered": {"rev-vdW-DF2": -0.53, "r²SCAN+rVV10": -0.79, "optB88-vdW": -0.67, "RPBE": 1.67, "range": "2.46 eV, 269% of their mean size (0.26 eV without RPBE)", "signs": "differ, but only by RPBE's"}, "clean": {"rev-vdW-DF2": -1.85, "r²SCAN+rVV10": -2.07, "optB88-vdW": -1.82, "RPBE": -0.34}}, "rise_of_the_top_from_the_clean_face_eV": {"rev-vdW-DF2": 1.32, "r²SCAN+rVV10": 1.29, "optB88-vdW": 1.14, "RPBE": 2.01, "range": "0.87 eV, 60% of their mean size (0.18 eV without RPBE)", "signs": "agree"}, "entrance": "PET-MAD pressed the molecule through the layer onto the slab and lifted it off in several ways, and DFT relaxed only the highest point of the lowest one or two, with the height of its centre held and springs that keep its bonds from stretching far, which can raise it. A point whose layer then moved by over 0.8 Å is passed over, so the easiest way in may be lower. It lay 3.9 Å from the slab, and at -0.22 eV against the free molecule in rev-vdW-DF2. So no clear barrier over the gas was seen, but the potential may hide one further in.", "rates": {"about": "By transition-state theory, at kT/h over the highest in free energy of the top and the two sides, with no tunnelling, diffusion or count of equivalent paths. Where two fragments meet, a constant is per site, and is to be multiplied by both coverages. The adsorbate's atoms vibrate harmonically on a rigid slab, with imaginary modes and those under 50 cm⁻¹ raised to that, which understates the entropy of what is loosely bound. They leave out the layer's own vibrations and the entropy of its arrangements. The products apart have no energy here, so no rise to them is counted.", "°C": [200, 300, 400], "forward": {"rev-vdW-DF2_zero_point_change_to_the_top_eV": 0.0, "rev-vdW-DF2_prefactor_over_the_top_at_300_°C_per_s": "2.9e+12", "log10_rate_constant_per_s": {"rev-vdW-DF2": [2.8, 4.5, 5.7], "r²SCAN+rVV10": [1.7, 3.6, 4.9], "optB88-vdW": [3.6, 5.1, 6.2], "RPBE": [2.1, 3.9, 5.2], "range": [1.9, 1.5, 1.3], "range_without_RPBE": [1.9, 1.5, 1.3]}}, "from_the_gas": {"about": "Of an ideal gas that is trapped at every collision, and then either leaves or takes this step, on 15 sites a nm². It assumes a free way to where the path begins, which may be a ready hole in the layer, so the real chance may be orders of magnitude lower.", "collisions_per_site_and_s_at_10_Pa": [6500.0, 5900.0, 5500.0], "log10_chance_per_collision_if_the_way_in_is_free": {"rev-vdW-DF2": [-0.4, -1.0, -1.5], "r²SCAN+rVV10": [0.0, 0.0, -0.1], "optB88-vdW": [0.0, -0.2, -0.6], "RPBE": [-23.6, -20.3, -18.0], "range": [23.6, 20.3, 17.9], "range_without_RPBE": [0.4, 1.0, 1.4]}}}, "in_rev-vdW-DF2": {"apart": {"NiCp(NO)*": "Ni to 2 Ni and 1 Si; C to 1 Ni (×2); N to 1 Ni"}, "along_the_path": {"before": {"eV_against_the_top_on_the_structures_mesh": -0.37, "parting_Ni1–C4_Å": 2.13, "bonded": "Ni to 3 Ni and 1 Si; C to 1 Ni (×2); N to 1 Ni; Ni to a spectator's I"}, "top": {"eV_against_the_top_on_the_structures_mesh": 0.0, "parting_Ni1–C4_Å": 2.98, "bonded": "Ni to 1 Ni and 1 Si; C to 1 Ni (×5); N to 1 Ni; Ni to a spectator's I"}, "after": {"eV_against_the_top_on_the_structures_mesh": -0.59, "parting_Ni1–C4_Å": 4.33, "bonded": "Ni to 2 Ni and 1 Si; C to 1 Ni (×5); N to 1 Ni; Ni to a spectator's I (×2)"}}, "at_the_top": {"bonds_to_the_slab_Å": {"Ni1–Si(s)": [2.17], "Ni1–Ni(s)": [2.41], "C2–Ni(s)": [2.2], "C4–Ni(s)": [2.24], "C6–Ni(s)": [2.18], "C8–Ni(s)": [2.13], "C10–Ni(s)": [2.15], "N12–Ni(s)": [1.78]}, "own_bonds_Å": {"C2–C4": 1.42, "C4–C6": 1.42, "C6–C8": 1.44, "C2–C10": 1.43, "C8–C10": 1.43, "Ni1–N12": 1.8, "N12–O13": 1.19}, "bader_charge_e": -0.35, "bader_charges_e": {"Ni1": 0.19, "C2": -0.09, "C4": -0.09, "C6": -0.12, "C8": -0.1, "C10": -0.11, "N12": -0.04, "O13": -0.39}, "work_function_eV": {"the_layer_alone": 5.03, "with_it": 4.9}, "wavenumbers_cm-1": "40 75 83 129 148 153 188 221 227 247 258 297 428 526 540 552 774 805 810 813 829 889 894 985 998 1033 1039 1118 1234 1320 1324 1398 1409 1596 3128 3134 3142 3164 3180", "to_the_nearest_spectators_Å": ["Ni1–I(l) 2.43", "H3–I(l) 2.69", "H7–I(l) 2.81"], "structure_Å": "Ni1 0.00 0.00 1.03; C2 -0.27 4.00 2.38; H3 0.69 4.46 2.61; C4 -0.51 2.61 2.38; H5 0.23 1.86 2.65; C6 -1.88 2.39 2.08; H7 -2.38 1.43 2.06; C8 -2.51 3.67 1.92; H9 -3.57 3.83 1.76; C10 -1.51 4.67 2.12; H11 -1.66 5.74 2.12; N12 1.66 0.31 1.64; O13 2.19 0.05 2.67; Si(s) 0.43 -0.69 -0.99; Ni(s) 1.97 0.94 0.00; Ni(s) -1.03 3.49 0.39; I(l) -1.32 -1.66 2.22; I(l) 1.54 6.82 1.65; I(l) -4.80 0.02 1.79"}}, "notes": ["NiCp(NO)* is bound differently on the clean face (Ni to 3 Ni and 2 Si; C to 1 Ni (×4); N to 1 Ni), so the two faces' values are of unlike states.", "In RPBE the reactant lies above the free molecule at this structure, so barriers and rates from that state mean little there."], "doubts": ["Some of these results are doubtful; see the notes after them."], "notes_on_the_results": {"doubts": ["NiCp(NO)* on the clean face has a ring that lies on the slab, and holds its Ni by only one carbon, so it's well on the way to splitting.", "On a rigid slab the saddle has no imaginary mode, so its lowest one is left out of the rates."]}, "run_times": ["a search for a fragment's layers with the learned potential PET-MAD (82 atoms): 1,012 s on 16 vCPUs (AMD EPYC).", "anneals by molecular dynamics, and relaxations with a learned potential, and not DFT (77 atoms): 121 s on one shared H100.", "relaxations with a learned potential, and not DFT (77 atoms): 2 s on one shared H100.", "rev-vdW-DF2 relaxation of a slab in our DFT code, 5 runs (77 atoms): 70 to 278 s each on 16 vCPUs (AMD EPYC, Intel Xeon).", "rev-vdW-DF2 single point on a slab in our DFT code, with a search for lower electronic states, 4 runs (77 to 90 atoms): 33 to 513 s each on 16 vCPUs (AMD EPYC, Intel Xeon).", "a search for a fragment's poses with the learned potential PET-MAD (85 atoms): 647 s on 16 vCPUs (AMD EPYC).", "a search for a step's saddles with the learned potential PET-MAD, 3 runs (85 to 90 atoms): 869 to 1,750 s each on 16 vCPUs (AMD EPYC, Intel Xeon).", "a search for a fragment's poses among spectators with the learned potential PET-MAD (90 atoms): 1,092 s on 16 vCPUs (Intel Xeon).", "rev-vdW-DF2 search for a saddle and its ends in our DFT code, with the learned potential PET-MAD choosing the steps (90 atoms): 11,828 s on 16 vCPUs (Intel Xeon).", "r²SCAN+rVV10 single point on a slab in our DFT code, with a search for lower electronic states, 2 runs (77 to 90 atoms): 229 to 502 s each on 16 vCPUs (Intel Xeon).", "optB88-vdW single point on a slab in our DFT code, with a search for lower electronic states, 2 runs (77 to 90 atoms): 53 to 76 s each on 16 vCPUs (Intel Xeon).", "RPBE single point on a slab in our DFT code, with a search for lower electronic states, 2 runs (77 to 90 atoms): 76 to 92 s each on 16 vCPUs (Intel Xeon).", "rev-vdW-DF2 force constants of an adsorbate by finite differences in our DFT code, 3 runs (90 atoms): 384 to 653 s each on 16 vCPUs (AMD EPYC, Intel Xeon)."]}